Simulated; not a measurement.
{"formula": "PuMnBe2H8", "space_group": "P-31m", "property": "relaxed structure and formation energy", "method": {"name": "r²SCAN", "program": "dft", "known_error": "On compounds of Pa to Cm in our tests, with or without rVV10, it missed over 50 measured formation enthalpies by 0.07 to 0.08 eV per atom and 147 volumes by 2.2% on average."}, "notes": ["A learned potential took the relaxation's first steps, and DFT finished it. No distortion of lower symmetry was looked for, except any that an order of spins or orbitals brings, so the crystal may be unstable against one.", "The values with spin–orbit coupling rest on a further run, with no atom moved and the spins started along c. All the others leave it out. With Pa to Cm we haven't tested the coupling's effect on the formation energy against measurement, and it can differ much between functionals and between programs.", "The hull is built from a list of measured and predicted phases of these elements, in the same method. Most of those were relaxed by a learned potential and then loosely by DFT, which in a few left the potential's cell as it was.", "In our tests the cohesive energies of 22 transition metals missed by 0.4 eV per atom on average, and a compound carries its elements' errors in proportion.", "In our tests the cohesive energies of Th to Cm missed by up to 1 eV per atom.", "The density takes Pu's mass number as 244.", "The formation energy leaves out zero-point energy, which matters with so much hydrogen.", "A label such as H1 counts that element's sites, in the structure's order.", "Our list of phases has no other structure of this formula, so none was compared.", "A partly filled 5f shell has several states in r²SCAN, and a calculation can end in one that is up to 0.1 eV per atom above the lowest, with another gap and another ranking of the magnetic orders.", "The moments on plutonium are the spins alone, without the orbital moment, which opposes the spin and is usually as large or larger. The real moments on plutonium, and their order, may be quite different, or they may vanish. With five 5f electrons plutonium's real moment is about 1 μB at most, and with six it is zero, so a larger spin here doesn't mean a larger real moment.", "Plutonium has no stable isotope, so this crystal is radioactive.", "r²SCAN can choose the wrong magnetic order, or give one to a crystal that really has none."], "caution": "Some of these results are doubtful; see the notes after them.", "structure": {"cell": {"a": 4.044, "c": 6.232}, "sites": [["Pu", "1a", 0, 0, 0], ["Mn", "1b", 0, 0, 0.5], ["Be", "2d", "1/3", "2/3", 0.5], ["H", "2c", "1/3", "2/3", 0], ["H", "6k", 0.315, 0, 0.3433]], "relaxed_in": "r²SCAN", "before_relaxation": {"source": "a calculated one from the Alexandria database", "left_out_as_compressed": true, "compared_with": "the relaxed cell, which is over 3% larger"}}, "values": {"formation_energy_eV_per_atom": -0.235, "energy_above_hull_meV_per_atom": 23, "cohesive_energy_eV_per_atom": 2.96, "band_gap_eV": 0.42, "gap_is_direct": false, "least_direct_gap_eV": 0.51, "density_g_per_cm3": 6.12, "volume_Å3_per_atom": 7.35, "magnetic_order": "antiferromagnetic", "kind_of_order_is_decided_in_this_method": true, "net_moment_μB_per_formula_unit": 0.0, "formation_energy_with_spin_orbit_eV_per_atom": -0.23, "band_gap_with_spin_orbit_eV": 0.42, "dimensions_of_bonding": 3, "is_polar": false, "nearest_neighbours_Å": {"Mn–H": 1.61, "Be–H": 1.7, "Pu–H": 2.33}, "neighbours": {"Pu": "12 H (6 at 2.33 and 6 at 2.49 Å) [PuH₁₂ cuboctahedron]", "Mn": "6 H at 1.61 Å [MnH₆ octahedron, angles 87 to 93°]", "Be": "6 H at 1.70 Å [BeH₆ octahedron, angles 87 to 93°]", "H1": "3 Pu at 2.33 Å", "H2": "1 Mn at 1.61 Å, 2 Be at 1.70 Å and 1 Pu at 2.49 Å"}, "shortest_distances_of_other_pairs_Å": {"Mn–Be": 2.33, "Be–Be": 2.33, "Pu–Mn": 3.12, "Pu–Be": 3.89}, "lowest_mixture_of_other_formulas": [{"formula": "H2", "share_of_atoms": 0.417}, {"formula": "PuH3", "space_group": "P6_3/mmc", "share_of_atoms": 0.333, "formation_energy_eV_per_atom": -0.592, "structure_is_from": "the Materials Project"}, {"formula": "MnBe2", "space_group": "Fd-3m", "share_of_atoms": 0.25, "formation_energy_eV_per_atom": -0.24, "structure_is_from": "our own calculations"}], "energy_above_that_mixture_meV_per_atom": 23}, "notes_on_the_results": {"notes": ["The crystal's relaxation moved far from the starting structure.", "The crystal's relaxation began in space group P-3 with 12 atoms in the primitive cell, and ended within 0.03 Å of the higher symmetry of space group P-31m.", "Through its 12 H, Pu shares faces with 2 Mn, edges with 6 Pu, and corners with 12 Be. Through its 6 H, Mn shares faces with 2 Pu, and edges with 6 Be. Through its 6 H, Be shares edges with 3 Mn and 3 Be, and corners with 6 Pu.", "The formation energy is relative to distorted δ-Pu (not its usual form, antiferromagnetic in r²SCAN, unlike the real metal), antiferromagnetic δ-Mn (lower in r²SCAN than its usual form), hcp Be and H₂ molecules.", "Its gap is called direct or indirect in the zone of the magnetic cell, which is twice as large as the crystal's primitive cell and folds its bands. r²SCAN puts the filled 5f levels of plutonium too high and the empty ones too low, so the real gap may be much wider than r²SCAN's.", "Spin–orbit coupling changes the gap by at most a third, and on average narrows the direct gaps by under a third of the least one, so the bands are taken not to be inverted by it."]}, "run_times": {"relaxation_and_ground_state": ["The learned potential PET-OMat, first guess at the structure, which DFT may not use (12 atoms): 12 s on 4 vCPUs (AMD EPYC).", "r²SCAN single point, 6 runs (12 atoms, spin-polarised): from 28 s (384 k-points, light settings) to 33 s (150 k-points) on 4 vCPUs (Intel Xeon), summing to 3.0 min.", "r²SCAN single point, 19 runs (spin-polarised): from 11 s (24 atoms, 192 k-points, light settings) to 5.1 min (48 atoms, 144 k-points, light settings) on 16 vCPUs (Intel Xeon), summing to 15 min.", "r²SCAN relaxation, 7 runs (spin-polarised): from 2.0 min (24 atoms, 96 k-points, 4 steps) to 8.5 min (48 atoms, 48 k-points, 14 steps) on 16 vCPUs, summing to 32 min.", "r²SCAN single point with band energies, 4 runs (24 atoms, spin-polarised): from 20 s (64 k-points, bands at 13 k-points) to 2.8 min (576 k-points, bands at 357 k-points) on 16 vCPUs (Intel Xeon), summing to 7.9 min.", "r²SCAN+SOC single point with band energies, 2 runs (24 atoms, 64 k-points): 17 min (bands at 13 k-points) and 21 min (with a search for the band edges over many further k-points) on 16 vCPUs (Intel Xeon).", "Together these used 25 vCPU-hours."]}}